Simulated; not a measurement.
{"formula": "Cu2ZnSnS4", "space_group": "I-4", "property": "effective masses", "method": {"name": "r²SCAN without spin–orbit coupling or phonons, as the bare bands' conductivity masses, averaged over each edge's carriers at 300 K", "program": "The DFT code and BoltzTraP2 26.3.1"}, "notes": ["A carrier's mass is the harmonic mean over directions.", "The distance to the next band is the least at one k-point, among the states within 0.1 eV of the edge.", "A density-of-states mass gives the effective density of states at 300 K, and can lie under the conductivity mass where a band isn't parabolic.", "The remaining notes are on the crystal's structure and ground state.", "r²SCAN puts Cu's and Ag's filled d levels too high, so such a compound's gap is typically 0.6 to 1.1 eV too narrow, and can close."], "caution": "Some of these results are doubtful; see the notes after them.", "structure": {"cell": {"a": 5.414, "c": 10.821}, "sites": [["Cu", "2a", 0, 0, 0], ["Cu", "2c", 0, 0.5, 0.25], ["Zn", "2b", 0, 0, 0.5], ["Sn", "2d", 0, 0.5, 0.75], ["S", "8g", 0.2423, 0.2642, 0.3791]], "relaxed_in": "r²SCAN", "starting_structure": "a measured one from the Crystallography Open Database"}, "values": {"electron_mass_mₑ": 0.14, "electron_masses_by_direction_mₑ": {"in the ab plane": 0.14, "along c": 0.14}, "electron_density_of_states_mass_mₑ": 0.13, "effective_density_of_conduction_states_at_300_K_per_cm3": 1.1e+18, "conduction_bottom_at": "Γ", "distance_to_the_next_conduction_band_eV": 1.58, "hole_mass_mₑ": 0.85, "hole_masses_by_direction_mₑ": {"in the ab plane": 0.9, "along c": 0.77}, "hole_density_of_states_mass_mₑ": 1.1, "effective_density_of_valence_states_at_300_K_per_cm3": 3e+19, "valence_top_at": "Γ", "distance_to_the_next_valence_band_eV": 0.0}, "ground_state": {"method": "r²SCAN", "program": "dft", "energy_above_hull_meV_per_atom": 2, "magnetic_order": "none"}, "notes_on_the_results": {"notes": ["The gap of these bands, 0.48 eV, is well under HSE06's with spin–orbit coupling, 1.31, so a light band's mass is probably too light."], "on_the_method": {"known_error": "These bands' gap is far from HSE06's, which our tests don't cover, and a light band's mass can then be off by a factor of two or more."}}, "run_times": {"this_property": ["r²SCAN single point with band energies, 2 runs (8 atoms, 128 k-points): 16 s (bands at 67 k-points) and 24 s (bands at 96 k-points) on 4 vCPUs (AMD EPYC).", "r²SCAN single point with band energies, 4 runs (8 atoms, 128 k-points): from 9 s (bands at 247 k-points) to 19 s (bands at 320 k-points) on 16 vCPUs, summing to 57 s.", "BoltzTraP2, band interpolation and Boltzmann transport (8 atoms, 4 bands, 640 irreducible k-points): 29 s on 4 vCPUs (AMD EPYC).", "Together these used 20 vCPU-minutes."]}}